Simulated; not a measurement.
{"formula": "AgInAl4Se8", "space_group": "C2", "property": "refractive index and optical absorption", "method": {"name": "r²SCAN+rVV10 by independent particles, moved to HSE06's gap, without excitons, local fields, phonons or spin–orbit coupling", "program": "dft", "known_error": "In our tests on 54 crystals with direct gaps over 1.2 eV, it missed the refractive index measured below the gap by 3% on average, while Abbe numbers were about a quarter too high, and absorption near the edge was often only half the measured."}, "notes": ["The onsets share the error of HSE06's gap. In our tests on 80 compounds of Cu or Ag, HSE06 missed the measured gap by 0.35 eV on average, and was usually too narrow.", "The remaining notes are on the crystal's structure and ground state.", "r²SCAN+rVV10 puts Cu's and Ag's filled d levels too high, so such a compound's gap is typically 0.6 to 1.1 eV too narrow, and can close."], "caution": "Some of these results are doubtful; see the notes after them.", "structure": {"cell": {"a": 8.102, "b": 10.757, "c": 8.107, "beta": 90.42}, "sites": [["Ag", "2a", 0, 0, 0], ["In", "2b", 0, 0.5121, 0.5], ["Al", "2a", 0, 0.5201, 0], ["Al", "2b", 0, 0.9911, 0.5], ["Al", "4c", 0.2419, 0.7567, 0.243], ["Se", "4c", -0.0013, 0.3735, 0.7663], ["Se", "4c", 0.0105, 0.863, 0.734], ["Se", "4c", 0.227, 0.1411, 0.4978], ["Se", "4c", 0.2393, 0.6441, 0.9938]], "relaxed_in": "r²SCAN+rVV10", "starting_structure": "a calculated one from the Materials Project"}, "values": {"refractive_index_at_long_wavelengths": 2.44, "electronic_permittivity": 5.97, "refractive_index_at_589_nm": 2.61, "refractive_index_at_589_nm_by_polarisation": {"along c": 2.59, "along b": 2.61, "along a": 2.63}, "birefringence_at_long_wavelengths": 0.027, "birefringence_at_589_nm": 0.038, "abbe_number": null, "onset_of_direct_absorption_at_1_per_μm_eV": 2.39, "onset_above_band_gap_eV": 0.62, "onset_of_direct_absorption_at_10_per_μm_eV": 3.57, "direct_absorption_at_589_nm_per_μm": 0.51, "efficiency_of_an_ideal_solar_cell_0.5_μm_thick_by_direct_absorption_percent": 14.6}, "ground_state": {"method": "r²SCAN+rVV10", "program": "dft", "energy_above_hull_meV_per_atom": 1, "magnetic_order": "none"}, "notes_on_the_results": {"notes": ["Every transition is moved up by 0.55 eV, which makes the least direct gap 1.77 eV, as in HSE06. That is also its band gap.", "The transition across r²SCAN+rVV10's least direct gap, at Γ, is weak: its Kane energy 2|p|²/m is 0.24 eV, as a mean over polarisations. The first transition at that point whose mean Kane energy is 1 eV or more lies 0.94 eV higher.", "Direct absorption that is under 1 per μm, but can still matter in a thick piece, begins at the least direct gap of 1.77 eV.", "Some polarisation reaches 1 per μm at 2.34 eV, and at 2.52 eV all of them do, a spread of 0.18 eV. The first polarisation lies at 31° from a and the last along c, 59° apart.", "Up to 9 eV, the mean ε₂, smoothed, has a peak of 9.9 at 6.5 eV.", "Light of 589 nm lies above the direct gap, so the index there is the real part of a complex one, which we haven't tested and which can change fast with the wavelength. The mean index rises by 0.1232 from 656 to 486 nm, for an Abbe number of 13.1, which doesn't count, since the crystal absorbs at or near those wavelengths.", "Sunlight (AM1.5G) offers 20.6 mA/cm² above the band gap of 1.77 eV, of which a film 500 nm thick on a mirror, with no reflection at its front, absorbs 10.9. With only the radiative loss of a perfect absorber with that gap, a film's efficiency would be 14.6%."]}, "run_times": {"this_property": ["HSE06 single point with band energies (14 atoms, 48 k-points, bands at 4 k-points): 70 s on 16 vCPUs (AMD EPYC).", "r²SCAN+rVV10 single point with independent-particle optics, 2 runs (14 atoms, 60 k-points): 70 s (1 k-point for the optics, 22 empty bands) and 12 min (65 empty bands) on 4 vCPUs (AMD EPYC).", "Together these used 72 vCPU-minutes."]}}